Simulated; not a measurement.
{"formula": "BaSmCl5", "space_group": "C2/c", "property": "refractive index and optical absorption", "method": {"name": "r²SCAN+rVV10 by independent particles, moved to HSE06's gap, without excitons, local fields, phonons or spin–orbit coupling", "program": "our DFT code", "known_error": "We have no test with 4f electrons held in the core, and in our tests on 54 other crystals with direct gaps over 1.2 eV, it missed the refractive index measured below the gap by 3% on average."}, "notes": ["The 4f electrons of Sm are held in the core, so every transition from or to them is missing, and the real crystal can absorb light below these onsets.", "The onsets rest on HSE06's gap, which is too narrow in such halides, and leave out excitons, which lower a real edge and so take back part of that error. In our tests on five, that gap lay from 1.5 eV under the measured edge of absorption to 0.3 above it.", "The remaining notes are on the crystal's structure and ground state.", "Sm is calculated as trivalent, with its 4f electrons held in the core, so their moment and levels are left out. Its PAW file is pslibrary's, regenerated with an added f projector that was set by agreement with VASP.", "Sm's empty 4f level may really lie below the conduction band, and narrow the gap.", "The gap in r²SCAN+rVV10 is usually too narrow, unless a real 4f level lies inside it."], "structure": {"cell": {"a": 5.506, "b": 19.288, "c": 6.837, "beta": 92.95}, "sites": [["Ba", "4e", 0, 0.1727, 0.25], ["Sm", "4e", 0, 0.4222, 0.25], ["Cl", "4e", 0, 0.871, 0.25], ["Cl", "8f", 0.0072, 0.31, 0.9951], ["Cl", "8f", 0.2461, 0.4669, 0.5993]], "relaxed_in": "r²SCAN+rVV10", "starting_structure": "a calculated one from the Alexandria database"}, "values": {"refractive_index_at_long_wavelengths": 1.86, "electronic_permittivity": 3.46, "refractive_index_at_589_nm": 1.89, "refractive_index_at_589_nm_by_polarisation": {"at 43° from c": 1.87, "at 46° from a": 1.9, "along b": 1.9}, "birefringence_at_long_wavelengths": 0.037, "birefringence_at_589_nm": 0.039, "abbe_number": 41, "onset_of_direct_absorption_at_1_per_μm_eV": 5.61, "onset_above_band_gap_eV": 0.3, "onset_of_direct_absorption_at_10_per_μm_eV": 6.49, "direct_absorption_at_589_nm_per_μm": 0, "efficiency_of_an_ideal_solar_cell_0.5_μm_thick_by_direct_absorption_percent": 0.0}, "ground_state": {"method": "r²SCAN+rVV10", "program": "our DFT code", "energy_above_hull_meV_per_atom": 0, "magnetic_order_without_4f_moments": "none"}, "notes_on_the_results": {"notes": ["Every transition is moved up by 0.92 eV, which makes the least direct gap 5.39 eV, as in HSE06. The band gap in HSE06 is 5.30 eV, and without phonons nothing is absorbed between the two.", "The transition across r²SCAN+rVV10's least direct gap, at Γ, is weak: its Kane energy 2|p|²/m is 0.21 eV, as a mean over polarisations. The first transition at that point whose mean Kane energy is 1 eV or more lies 1.78 eV higher.", "Some polarisation reaches 1 per μm at 5.41 eV, and at 5.77 eV all of them do, a spread of 0.36 eV. The first polarisation lies at 23° from c and the last at 15° from a, 54° apart.", "Up to 12 eV, the mean ε₂, smoothed by 0.1 eV, has a peak of 6.2 at 8.5 eV."]}, "run_times": {"this_property": ["Our DFT code, HSE06 single point with band energies (14 atoms, 15 k-points, bands at 7 k-points): 72 s on 16 vCPUs (AMD EPYC).", "Our DFT code, r²SCAN+rVV10 single point with independent-particle optics (14 atoms, 48 k-points, 142 bands, k·p interpolation between the k-points): 2.6 min on 4 vCPUs (Intel Xeon).", "Our DFT code, r²SCAN+rVV10 single point with independent-particle optics (14 atoms, 48 k-points, 1 k-point for the optics, 53 empty bands): 74 s on 4 vCPUs (Intel Xeon).", "Together these used 34 vCPU-minutes."]}}